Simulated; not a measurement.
{"formula": "BeBrCl", "space_group": "Ima2", "property": "spin–orbit splittings at the band edges", "method": {"name": "r²SCAN with spin–orbit coupling", "program": "dft", "known_error": "In our tests on 11 semiconductors with no atom heavier than tellurium, r²SCAN's split-off energies were typically 5% under the measured ones (in Carrier and Wei, arXiv:cond-mat/0403409), while its gaps are usually too narrow, and its spin splittings have had only one test against measurement (Sakano et al., arXiv:1205.3005)."}, "notes": ["The bands, and so the gap, were made self-consistent with spin–orbit coupling, with no atom moved.", "Coordinates of k are in the reciprocal axes of the conventional cell.", "The remaining notes are on the crystal's structure and ground state.", "The gap of a halide in r²SCAN+rVV10 is typically 25 to 35% too narrow, by our tests."], "structure": {"cell": {"a": 5.357, "b": 5.405, "c": 10.016}, "sites": [["Be", "4a", 0, 0, 0], ["Br", "4b", 0.25, 0.2305, 0.1202], ["Cl", "4b", 0.25, 0.6956, 0.3909]], "relaxed_in": "r²SCAN+rVV10", "starting_structure": "a calculated one from the Open Quantum Materials Database"}, "values": {"r²SCAN_gap_without_the_coupling_eV": 6.38, "r²SCAN_gap_with_the_coupling_eV": 6.35, "valence_top_at": "near k = (0.03, 0, 1)", "conduction_bottom_at": "Γ", "valence_spin_splitting_meV": 7, "valence_spin_splitting_coefficient_α_eV_Å": 0.11, "conduction_spin_splitting_meV": 0, "conduction_spin_splitting_coefficient_α_eV_Å": "under 0.05"}, "ground_state": {"method": "r²SCAN+rVV10", "program": "dft", "energy_above_hull_meV_per_atom": 10, "magnetic_order": "none"}, "notes_on_the_results": {"notes": ["Without the coupling, neither edge is a threefold level that lies clear of the other bands, so no split-off energy is given.", "Spins at the valence edge: the band's two branches lie 7.3 meV apart. The edge lies 0.033 Å⁻¹ from the zone-boundary point k = (0, 0, 1), where time reversal makes them meet, and 1.0 meV higher than the band there. Near that point they part by 2αk, with a linear coefficient α of 0.11 eV Å along [1 0 0] and next to nothing across it. The spins keep mostly to one axis, along [0 1 0]. Their component along it makes up 97% of their squared length, with each direction of k weighted by its splitting squared. Rashba's pattern makes up 32% of the spins' squared length, with the same weights.", "Spins at the conduction edge: the band's two branches lie within 1 meV of each other. Near Γ they have no splitting that is linear in k, or one with a coefficient under 0.05 eV Å. The fit gives about 0.006, which is too small to be resolved here."]}, "run_times": {"this_property": ["r²SCAN single point, 2 runs (6 atoms): 7 s (72 k-points) and 11 s (245 k-points) on 4 vCPUs (AMD EPYC).", "r²SCAN single point with band energies, 2 runs (6 atoms, 72 k-points): 9 s (bands at 8 k-points) and 16 s (bands at 91 k-points) on 4 vCPUs (AMD EPYC).", "r²SCAN+SOC single point with band energies (6 atoms, 72 k-points, with a search for the band edges over many further k-points): 15 s on 16 vCPUs (AMD EPYC).", "Together these used 6.9 vCPU-minutes."]}}